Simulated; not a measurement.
{"film": "amorphous In–Ga–Zn oxide (In:Ga:Zn = 2:1:2)", "defect": "one added H", "method": "Plane-wave PAW DFT in VASP 6.6.1, with the potentials In_d, Ga_d_GW, Zn, O and H, at 450 eV, in a periodic amorphous cell of about 72 metal atoms, made self-consistent at the one k-point (¼, ¼, ¼). Each run begins with a rough one in PBEsol, which in a charged cell gives a BRMIX warning, as it starts from neutral atoms. Every run is a single point at a structure that r²SCAN relaxed in our DFT code, in a cell that a learned potential had quenched. A defect's structure is a minimum from a search about one site. It needn't be the lowest there, nor its charge the stable one. The cell has one defect for about 100 O, and a uniform background cancels any charge. Its O are matched to the perfect film's by the least movement, which also names any vacant site, and a distance from the defect is from the nearest of that site and its H. r²SCAN and LAK are meta-GGAs, and HSE06 is a screened hybrid. A quadrupole coupling, as NMR sees it, is C_Q = eQV_zz/h, where V_zz is the largest principal value in size of the electric field gradient at the nucleus, with the atoms at rest and no spin. η is that tensor's asymmetry, from 0 to 1, and near 1 the sign of C_Q means little. Q is 2.85783 for ²H, −25.58 for ¹⁷O, 772 for ¹¹⁵In, 107 for ⁷¹Ga and 122 for ⁶⁷Zn, in mb (Pyykkö, Mol. Phys. 116, 1328, 2018), the last good to 8%. The cores are frozen, so their polarisation is left out. The atoms described are any H, any hydroxyl's O, the nearest metal to any H on metal and, where electrons are trapped, the nearby metal or pair of metals whose spheres gain most s electrons in r²SCAN. Beside an H, those must also match the metals that hold the electrons in our DFT code. If that leaves no O or no metal, the most changed one is added, which is that within 4 Å whose 1s level the defect moves most, up or down. In, Ga and Zn count as bonded to O within 2.65, 2.35 and 2.5 Å, and to H within 2.45, 2.2 and 2.25, and H to O within 1.3.", "film's_making": "The film is modelled by 7 cubic, periodic and stoichiometric cells of 161 atoms, with no surface and no hydrogen of their own. A learned potential cooled each from a melt, at 10 K/ps from 1,900 to 700 K, at no pressure. 1 more of this film's cells was dropped for beginning to crystallise. r²SCAN relaxed the cells to zero pressure, though a cube keeps a shear stress of about 1 GPa, and aged them: it put a vacancy (neutral, and +2) or a proton at each O, or a hydride beside each metal atom, relaxed, undid that and relaxed again, and kept any form that was over 0.04 eV lower with no O–O or metal–metal bond. A wider search can still find lower ones. A sputtered or ALD film isn't made so, and its structure may differ.", "known_errors": "Against PySCF's r²SCAN with all electrons in 11 small molecules, the gradients at In, Ga and Zn were on average 10 to 12% too small with the usual potentials, and 2 to 4% with semicore ones, which free the next s and p shells. With either they were about 4% too small at O, and 3% too large at H. In four cells of amorphous InGaZnO₄, semicore potentials raised In's by 10%, Ga's by 9% and Zn's by 4%. No value here is corrected for that. In five defects' cells with the usual potentials, a cutoff of 600 eV or four k-points moved an element's in r²SCAN by under 1% on average. No larger cell was tried, and no second code has repeated a film.", "lab_check": "Against seven measured couplings of Zn, Ga and O in crystalline oxides and hydroxides, r²SCAN's median miss was 20%, which misses our bar of 15%, LAK's 20% and HSE06's 18%. r²SCAN's were 20 to 26% too small at three Ga, 43% at the one Zn, and up to 17% too large at three O. With semicore potentials, which we tried afterwards, its median miss was 18%. We found none at In or H, or in a film.", "series": "Quadrupole couplings: added H atoms in amorphous In–Ga–Zn oxide (In:Ga:Zn = 2:1:2)", "cell": {"name": "cell 2, site 93", "atoms_with_no_defect": "In28 Ga14 Zn28 O91", "side_Å": 12.71, "film's_density_g/cm³": 6.03}, "charge": "−1", "hydrogen_is": "H on metal", "atoms_within_4_Å_of_the_defect_or_described_below,_by_their_numbers_in_this_cell,_xyz_in_Å": "H 161: 0.00 0.00 0.00; Zn 59: 0.94 1.24 -0.47; Ga 28: 0.03 -1.05 1.44; O 114: 1.91 -1.50 0.77; O 74: -0.71 -2.47 0.04; O 93: 0.34 0.60 2.53; O 148: -0.24 2.24 -1.83; O 133: -2.16 1.87 0.68; In 18: 1.14 -2.65 -0.93; O 129: -1.70 -0.98 2.32; O 94: 0.75 2.97 0.58; O 89: 2.32 1.04 -1.94; O 160: 0.62 -1.56 -2.81; O 145: -2.45 0.23 -2.30; Zn 44: 2.17 0.99 2.51; O 103: 3.25 0.94 0.82; In 17: -2.29 2.26 -1.36; In 6: -0.87 2.80 2.13; In 13: -3.16 0.41 1.77; Zn 63: -1.16 -0.78 -3.44; O 123: 0.54 -2.55 2.66; In 11: 3.90 -0.87 0.09", "about_this_form": ["This form came from a search for H on metal, which usually isn't the lowest at this charge: in r²SCAN a hydroxyl beside a metal–metal bond is often lower.", "The film doesn't go back once this defect is undone, so its changes include a lasting rearrangement."], "nuclei": [{"nucleus": "²H of atom 161", "is": "an H on metal", "neighbours_(and_how_many_O_each_metal_has)": "Zn at 1.63 Å (3 O), Ga at 1.78 Å (5 O); nearest O at 2.55 and 2.57 Å", "C_Q_MHz": {"r²SCAN": 0.073, "LAK": 0.075, "HSE06": 0.075}, "η": {"r²SCAN": 0.22, "LAK": 0.22, "HSE06": 0.22}}, {"nucleus": "¹⁷O of atom 89", "is": "the most changed O within 4 Å", "neighbours_(and_how_many_O_each_metal_has)": "Zn at 2.02 Å (3 O), In at 2.19 Å (6 O), In at 2.22 Å (5 O), In at 2.24 Å (6 O)", "from_the_defect_Å": 3.19, "in_the_perfect_film": "Zn at 2.02 Å (4 O), In at 2.16 Å (6 O), In at 2.17 Å (5 O), In at 2.24 Å (6 O)", "moved_from_there_Å": 0.12, "in_the_perfect_film_in_r²SCAN": {"C_Q_MHz": -2.29, "η": 0.62}, "C_Q_MHz": {"r²SCAN": 1.98, "LAK": 1.88, "HSE06": 2.0}, "η": {"r²SCAN": 0.69, "LAK": 0.67, "HSE06": 0.79}}, {"nucleus": "⁶⁷Zn of atom 59", "is": "the nearest metal to an H on metal", "neighbours": "O at 2.02, 2.03 and 2.06 Å; H at 1.63 Å; nearest metal Zn at 2.97 Å", "from_the_defect_Å": 1.63, "in_the_perfect_film": "O at 1.91, 2.02, 2.05 and 2.07 Å; nearest metal Zn at 3.00 Å", "moved_from_there_Å": 0.17, "in_the_perfect_film_in_r²SCAN": {"C_Q_MHz": 18.3, "η": 0.97}, "C_Q_MHz": {"r²SCAN": 14.8, "LAK": 15.3, "HSE06": 15.4}, "η": {"r²SCAN": 0.6, "LAK": 0.61, "HSE06": 0.64}}], "other_atoms_within_4_Å": {"columns": "the atom (and its neighbours), its distance from the defect in Å, C_Q in MHz in the perfect film in r²SCAN, the same here in r²SCAN, LAK and HSE06, and η here in r²SCAN", "rows": ["Ga 28 (5 O and 1 H, was 5 O) 1.78 -31.1 9.0 9.2 9.3 0.93", "O 114 (In3Ga, was InGaZn) 2.55 5.01 -2.95 -2.84 -3.03 0.48", "O 74 (In2GaZn) 2.57 1.80 2.72 2.58 2.78 0.83", "O 93 (In2GaZn) 2.62 1.71 2.31 2.19 2.45 0.21", "O 148 (In2Zn2) 2.90 -1.90 -1.85 -1.65 -2.07 0.50", "O 133 (In3) 2.94 4.92 5.56 5.03 5.88 0.25", "In 18 (6 O) 3.03 267 -164 -163 -173 0.88", "O 129 (In2GaZn) 3.04 2.77 3.25 3.11 3.38 0.34", "O 94 (InGaZn2) 3.11 -1.37 -1.65 -1.56 -1.74 0.36", "O 160 (In2Zn2) 3.27 -1.92 -1.16 -1.06 -1.23 0.67", "O 145 (In2Zn2) 3.37 1.91 2.01 1.93 2.01 0.84", "Zn 44 (4 O) 3.46 30.8 32.3 33.1 32.8 0.58", "O 103 (InGaZn) 3.48 2.93 2.80 2.67 2.89 0.49", "In 17 (6 O) 3.50 -130 -129 -129 -135 0.69", "In 6 (6 O) 3.63 202 153 151 162 0.94", "In 13 (5 O) 3.64 264 286 281 303 0.39", "Zn 63 (4 O) 3.72 12.8 13.1 13.4 13.4 0.36", "O 123 (In3Ga, was In2Ga) 3.73 5.21 4.15 3.94 4.29 0.61", "In 11 (6 O, was 5 O) 4.00 -243 240 237 251 0.96"]}, "run_times": ["r²SCAN ground state, with core levels and field gradients, in VASP, 2 runs (161 to 162 atoms): 614 to 639 s each on 16 vCPUs (AMD EPYC, Intel Xeon).", "LAK ground state, with core levels and field gradients, in VASP (162 atoms): 756 s on 16 vCPUs (AMD EPYC).", "HSE06 ground state, with core levels and field gradients, in VASP (162 atoms): 2,885 s on 16 vCPUs (AMD EPYC)."]}